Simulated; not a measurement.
{"formula": "Sc2Ru3Ga5", "space_group": "C2/c", "property": "relaxed structure and formation energy", "method": {"name": "r²SCAN", "program": "dft", "known_error": "On alloys and other crystals with few anions or none in our tests, it missed measured formation enthalpies by 0.05 eV per atom and volumes by 1.5% on average. Its competing phases and elements may have used any of our builds. Put on one zero, their energies agreed within 0.13 meV per atom in nine of ten, but about one magnetic run in fifty ended in another state."}, "notes": ["A learned potential took the relaxation's first steps, and DFT finished it. No distortion of lower symmetry was looked for, except any that an order of spins or orbitals brings, so the crystal may be unstable against one.", "The hull is built from a list of measured and predicted phases of these elements, in the same method. Most of those were relaxed by a learned potential and then loosely by DFT, which in a few left the potential's cell as it was.", "In our tests the cohesive energies of 22 transition metals missed by 0.4 eV per atom on average, and a compound carries its elements' errors in proportion.", "The states at the Fermi level are averaged over about 0.1 eV.", "A label such as Ru1 counts that element's sites, in the structure's order.", "The formation energy is relative to hcp Sc (ferromagnetic in r²SCAN, unlike the real metal; the moments lower that metal by about 40 meV per Sc atom), hcp Ru and α-Ga.", "Our list of phases has no other structure of this formula, so none was compared."], "values": {"formation_energy_eV_per_atom": -0.511, "energy_above_hull_meV_per_atom": 72, "cohesive_energy_eV_per_atom": 4.63, "band_gap_eV": 0.0, "states_at_fermi_level_per_eV_per_atom": 0.45, "unenhanced_sommerfeld_coefficient_mJ_per_K2_per_mol_of_atoms": 1.07, "density_g_per_cm3": 7.71, "volume_Å3_per_atom": 15.97, "magnetic_order": "none", "dimensions_of_bonding": 3, "is_polar": false, "nearest_neighbours_Å": {"Ru–Ga": 2.44, "Sc–Ru": 2.73}, "neighbours": {"Sc": "5 Ru at 2.73 to 3.33 Å, 8 Ga at 2.79 to 3.21 Å and 2 Sc at 3.19 and 3.39 Å", "Ru1": "8 Ga at 2.51 to 2.68 Å, 2 Ru at 2.91 Å and 2 Sc at 3.33 Å", "Ru2": "6 Ga at 2.44 to 2.71 Å, 4 Sc at 2.73 to 3.31 Å and 1 Ru at 3.29 Å", "Ga1": "4 Ru (2 at 2.66 and 2 at 2.71 Å), 4 Ga (2 at 2.83 and 2 at 3.05 Å) and 4 Sc (2 at 2.93 and 2 at 3.09 Å)", "Ga2": "4 Ru at 2.44 to 2.68 Å, 2 Ga at 2.59 and 2.72 Å and 4 Sc at 2.79 to 3.21 Å [1 more Ga at 3.19 Å]", "Ga3": "4 Ru at 2.45 to 2.63 Å, 5 Ga (2 at 2.59 to 2.72 and 3 at 3.04 to 3.05 Å) and 2 Sc at 2.88 and 2.89 Å"}, "lowest_mixture_of_other_formulas": [{"formula": "RuGa2", "space_group": "Fddd", "share_of_atoms": 0.4, "formation_energy_eV_per_atom": -0.439, "structure_is_from": "the Materials Project"}, {"formula": "ScRuGa", "space_group": "P-62m", "share_of_atoms": 0.4, "formation_energy_eV_per_atom": -0.665, "structure_is_by_analogy": true}, {"formula": "Sc2RuGa3", "space_group": "P6_3/mmc", "share_of_atoms": 0.2, "formation_energy_eV_per_atom": -0.709, "structure_is_by_analogy": true}], "energy_above_that_mixture_meV_per_atom": 72}, "structure": {"cell": {"a": 10.291, "b": 11.308, "c": 5.651, "beta": 103.7}, "sites": [["Sc", "8f", 0.1128, 0.211, 0.0991], ["Ru", "4e", 0, 0.4695, 0.25], ["Ru", "8f", 0.1718, 0.1327, 0.569], ["Ga", "4e", 0, 0.994, 0.25], ["Ga", "8f", 0.1164, 0.3405, 0.607], ["Ga", "8f", 0.2027, 0.4499, 0.0442]], "relaxed_in": "r²SCAN", "before_relaxation": {"source": "a calculated one from the Alexandria database", "space_group": "C2/c", "cell": {"a": 10.382, "b": 11.401, "c": 5.688, "beta": 103.51}, "sites": [["Sc", "8f", 0.1139, 0.2107, 0.1026], ["Ru", "4e", 0, 0.4688, 0.25], ["Ru", "8f", 0.1707, 0.1319, 0.5666], ["Ga", "4e", 0, 0.993, 0.25], ["Ga", "8f", 0.1152, 0.3397, 0.6077], ["Ga", "8f", 0.2025, 0.4488, 0.0436]]}}, "notes_on_the_results": {"notes": ["No lower state came from starting with parallel or opposed spins."]}, "run_times": {"relaxation_and_ground_state": ["The learned potential PET-MAD, first guess at the structure, which DFT may not use (20 atoms): 14 s on 4 vCPUs (AMD EPYC).", "r²SCAN single point (20 atoms, 30 k-points, spin-polarised): 53 s on 4 vCPUs (Intel Xeon).", "r²SCAN single point, 12 runs: from 9 s (20 atoms, 128 k-points, light settings) to 74 s (40 atoms, 64 k-points, spin-polarised, light settings) on 16 vCPUs (Intel Xeon), summing to 7.2 min.", "r²SCAN relaxation (20 atoms, 120 k-points, 6 steps): 27 s on 16 vCPUs (Intel Xeon).", "r²SCAN single point with band energies (20 atoms, 144 k-points, bands at 230 k-points): 55 s on 16 vCPUs (Intel Xeon).", "Together these used 2.4 vCPU-hours."]}}